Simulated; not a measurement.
{"formula": "CrI2Cl", "space_group": "C2/m", "property": "effective masses", "method": {"name": "r²SCAN+U+rVV10 without spin–orbit coupling or phonons, as the bare bands' conductivity masses, averaged over each edge's carriers at 300 K", "program": "The DFT code and BoltzTraP2 26.3.1", "known_error": "We have no test on magnets, whose masses depend strongly on the functional and the U."}, "notes": ["The layers lie in the ab plane.", "A carrier's mass is the harmonic mean over directions.", "The distance to the next band is the least at one k-point, among the states within 0.1 eV of the edge.", "A density-of-states mass is that of one band with both spins which would hold as many carriers.", "Spin–orbit coupling on its heavy atoms can change the masses markedly.", "The moments are held in their order, which a real crystal may have lost at 300 K. Another order, even of nearly the same energy, can halve or double a heavy mass.", "These masses can depend strongly on the U, and with the same U two codes differed by a quarter in one of our tests. Real carriers in such a crystal may hop as small polarons, which are left out.", "Coordinates of k are in the reciprocal axes of the conventional cell.", "The remaining notes are on the crystal's structure and ground state.", "In our tests on five chlorides and bromides, the gap in r²SCAN with a U was up to 1.5 eV too narrow.", "r²SCAN+U+rVV10 can choose the wrong magnetic order, or give one to a crystal that really has none."], "caution": "Some of these results are doubtful; see the notes after them.", "structure": {"cell": {"a": 6.819, "b": 11.196, "c": 6.928, "beta": 107.95}, "sites": [["Cr", "4g", 0, 0.157, 0], ["I", "8j", 0.2471, 0.3258, 0.2375], ["Cl", "4i", 0.1933, 0, 0.2036]], "relaxed_in": "r²SCAN+U+rVV10 (U = 1 eV on Cr)", "starting_structure": "a calculated one from the Open Quantum Materials Database"}, "values": {"electron_mass_mₑ": 2.0, "electron_masses_by_direction_mₑ": {"at 14° from c": 0.99, "along b": 3.9, "at 14° from the normal to the bc plane": 4.9}, "electron_mass_within_layers_mₑ": 2.9, "electron_density_of_states_mass_mₑ": 2.3, "effective_density_of_conduction_states_at_300_K_per_cm3": 8.8e+19, "conduction_bottom_at": "near k = (0.09, 1, −0.41)", "distance_to_the_next_conduction_band_of_its_spin_eV": 0.03, "distance_to_the_conduction_bottom_of_the_other_spin_eV": 1.47, "hole_mass_mₑ": 1.2, "hole_masses_by_direction_mₑ": {"at 3° from [101]": 0.72, "along b": 0.98, "at 4° from [10−1]": 6.7}, "hole_mass_within_layers_mₑ": 1.3, "hole_density_of_states_mass_mₑ": 1.1, "effective_density_of_valence_states_at_300_K_per_cm3": 2.9e+19, "valence_top_at": "zone-boundary point k = (0, 1, 0)", "distance_to_the_next_valence_band_of_its_spin_eV": 0.48, "distance_to_the_valence_top_of_the_other_spin_eV": 0.13}, "ground_state": {"method": "r²SCAN+U+rVV10", "program": "dft", "energy_above_hull_meV_per_atom": 21, "magnetic_order": "ferromagnetic", "kind_of_order_is_decided_in_this_method": false}, "notes_on_the_results": {"notes": ["The gap of these bands, 1.06 eV, is well under HSE06's, 1.77, but HSE06 can overstate the gaps of such compounds, so either may be the nearer.", "The remaining notes are on the crystal's structure and ground state.", "The magnetic order is undecided, since the lowest states are too close to rank with confidence.", "The gap depends on the order: in r²SCAN+U+rVV10 and on the same k-points, another state, with opposed spins and no net moment, has a gap that is 0.23 eV wider."]}, "run_times": {"this_property": ["r²SCAN+U+rVV10 single point with band energies, 7 runs (8 atoms, 192 k-points, spin-polarised): from 7 s (bands at 1 k-point) to 48 s (bands at 41 k-points) on 16 vCPUs, summing to 3.0 min.", "BoltzTraP2, band interpolation and Boltzmann transport (8 atoms, 7 bands, 622 irreducible k-points): 23 s on 4 vCPUs (AMD EPYC).", "Together these used 50 vCPU-minutes."]}}